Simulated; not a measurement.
{"formula": "LiCu(SO4)F", "space_group": "C2/c", "property": "magnetic ground state among collinear orders", "method": {"name": "r²SCAN", "program": "dft", "known_error": "On insulators without a U in our tests, it told rightly whether a magnet has a net moment or is an antiferromagnet in 124 of 135, missed measured ordered moments by 0.4 μB on average, and gave an order to 9 of 22 that really have none. Its competing phases and elements may have used one too. Put on one zero, their energies agreed within 0.13 meV per atom in nine of ten, but about one magnetic run in fifty ended in another state."}, "notes": ["The moments are spins alone, and a site's is that within a sphere whose radius is about 0.4 of its atom's shortest bond.", "A label such as O2 counts that element's sites, in the structure's order."], "caution": "Some of these results are doubtful; see the notes after them.", "values": {"magnetic_order": "antiferromagnetic", "kind_of_order_is_decided_in_this_method": true, "net_moment_μB_per_formula_unit": 0.0, "site_moments_μB": {"Cu": [0.72, -0.72], "O2": [0.03, -0.03], "O3": [0.04, -0.04], "O4": [0.04, -0.04], "F": [0.07, -0.07]}, "list_of_orders": [{"order": "the ground state's order (spins opposed in half of the Cu–Cu pairs at 3.23 Å, half at 3.74 Å and half at 4.89 Å)", "energy_meV_per_magnetic_atom": -12.4}, {"order": "spins opposed in none of the Cu–Cu pairs at 3.23 Å, half at 3.74 Å and half at 4.89 Å", "energy_meV_per_magnetic_atom": -12.4}, {"order": "spins opposed in all of the Cu–Cu pairs at 3.23 Å, none at 3.74 Å and half at 4.89 Å", "energy_meV_per_magnetic_atom": -12.3}, {"order": "spins opposed in none of the Cu–Cu pairs at 3.23 Å, none at 3.74 Å and all at 4.89 Å", "energy_meV_per_magnetic_atom": -3.6}, {"order": "parallel spins", "energy_meV_per_magnetic_atom": 0}]}, "structure": {"cell": {"a": 12.795, "b": 6.103, "c": 10.077, "beta": 117.19}, "sites": [["Li", "8f", 0.0445, 0.2313, 0.4947], ["Cu", "8f", 0.1417, 0.0982, 0.8318], ["S", "8f", 0.1707, 0.412, 0.2923], ["O", "8f", 0.0852, 0.4474, 0.1378], ["O", "8f", 0.1402, 0.2188, 0.3577], ["O", "8f", 0.1759, 0.4023, 0.8907], ["O", "8f", 0.209, 0.1224, 0.6935], ["F", "8f", 0.0275, 0.0866, 0.902]], "relaxed_in": "r²SCAN", "starting_structure": "a calculated one from the Materials Project"}, "ground_state": {"method": "r²SCAN", "program": "dft", "energy_above_hull_meV_per_atom": 4}, "notes_on_the_results": {"notes": ["By their coarse meshes of k-points, the list's energies can be several meV off.", "Spins are opposed in half of the Cu–Cu pairs at 3.23 Å and in half at 3.74 Å.", "This is the lowest state found from 14 collinear starts. The list's distances and energies, per Cu, are from rougher runs with fewer k-points, on the structure relaxed from parallel spins. With the full k-points, and relaxed only where that promised a gain, this state lies 12.4 meV per Cu below parallel spins. Relaxing this order promised next to no gain, so its structure is the one to which the parallel start relaxed. The list leaves out further states, from −2.9 up.", "Without a U, the gap in r²SCAN of a compound with moments on an open d shell can be several times too narrow."]}}